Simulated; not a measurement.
{"step": "CoCl2* + H* → CoCl* + HCl*", "covered_by": "H*, 6 in the cell, or 6.6 a nm²", "face": "CoAl(110)", "about": "Part of a network of reactions for the thermal atomic layer deposition of CoAl on itself. The slab was cut from the crystal at rev-vdW-DF2's lattice (a = 2.839 Å), and is 6.2 Å thick, with its lowest 50% of atoms held and Al and Co outermost. It's the face that NiAl and RhAl have lowest in rev-vdW-DF2, and its surface energy is 5% above that of CoAl's own lowest, (210), at the middle of the film's range of chemical potentials. In rev-vdW-DF2's tests of this slab with Cl, CO and an adatom, a finer k-mesh than the energies' moved an energy of adsorption by up to 0.02 eV (0.8%), a wider cell (where the site was the same) by 0.006 eV (0.3%), and more held layers by 0.04 eV (1.9%), where the percentages are of those energies' mean size. The clean slab has no moment in rev-vdW-DF2, but r²SCAN+rVV10 has a magnetic state that is 41 meV an atom lower, which isn't used.", "method": "Plane-wave PAW DFT in our DFT code. rev-vdW-DF2 made the structures and vibrations, from starts that learned potentials proposed, and r²SCAN+rVV10, optB88-vdW and RPBE are single points on those structures. optB88-vdW is close kin to rev-vdW-DF2, so their agreement shows little. RPBE has no dispersion, so it binds large fragments too weakly, to the slab and to each other. A star marks what is adsorbed. Energies are electronic, with no zero-point energy unless they say so. PET-MAD ran with D3 dispersion. The slab is Al32Co32, with its lowest 32 atoms held, in a cell of 0.91 nm² by 22.5 Å, with a dipole correction. Its k-mesh is 2×2 shifted for structures and 3×3 shifted for energies, which are extrapolated from a Gaussian smearing of 0.2 eV. Each energy had a search for lower electronic states. rev-vdW-DF2's also tested for a magnet, and the other methods have spin only where it found one. In a bond or a structure the slab's atoms are marked (s) and the layer's (l), and z is from the slab's highest atom under the layer alone. Atoms count as bonded within 1.22 times the sum of their covalent radii plus 0.1 Å, and hollows of different stacking aren't told apart. Wavenumbers are with the slab held still, so by the reduced mass the stretch of a bond to one of its atoms is too low, by up to about half where that atom is much the lighter. The layer is held still too, so the stretch of a heavy atom's bond to one of its light atoms can be several times too low. The layer's copies are spectators, and whatever the equation names is added to them. Every structure has that same count, which stay whole on the slab but are arranged anew, and its energy is taken against the layer alone, as its own search arranged it, which needn't be the lowest way. What is added can squeeze the spectators into the rest of a small cell, which can cost more than on a wide face at this coverage. Only a metal atom that is added, bare or in a complex, may bond to spectators, and not if one of its ligands is their like. Any other bond to one counts as another species, and so as another step. Whether such a layer would form, or last at a process's temperature, isn't tested here. Each reactant and product is at its lowest found, in a cell of its own with the whole layer. But CoCl2* was sought by landing the free molecule, so a lower form may lie behind a barrier. A path may pass through such a form, and the values still count from the given one.", "the_layer_alone_in_rev-vdW-DF2": {"copies_by_their_bonds": {"H to 2 Co": 6}}, "search": "The learned potential PET-MAD began 18 scans and 40 guesses with the bonds half made, tried tops in 80 further arrangements of the spectators, and refined the lowest. DFT tried 3 of its lowest paths, and a lower one may exist. Moves between sites, of the spectators too, are taken to be faster than the step.", "known_errors": ["Against 15 barriers of small molecules on Ru, Rh, Ir and NiAl, derived from measurements (three are those of functionals that match molecular beams, one of them RPBE), the mean absolute error was 0.41 eV (46% of the mean size) in rev-vdW-DF2, 0.50 (55%) in r²SCAN+rVV10, 0.35 (39%) in optB88-vdW and 0.16 (18%) in RPBE. On average rev-vdW-DF2 put the 7 from the gas 0.56 eV (77%) too low, the 5 splittings on the surface 0.29 eV (31%) too low and the 3 recombinations 0.28 eV (22%) too high. In rev-vdW-DF2, 29 differences between them of over 0.2 eV (0.87 on average) were 58% off, and 86% had the right sign. So rev-vdW-DF2 missed our pass mark (0.2 eV and 25%, with differences under 50% off and 85% right in sign). RPBE met it. Trends between faces are barely tested. No measured case had a halogen, a precursor or a large ligand, or was on Mo or a silicide.", "In all 26 whole reactions that were checked against tabulated enthalpies (of metal halides, carbonyls and RuO₄), all four methods put the way from the gaseous precursor to the film too far uphill, by a mean 1.6 to 1.9 eV a molecule (47% to 57% of the mean size). Their spread doesn't show this error, and how it's shared among the steps is unknown.", "That check is of clean faces. Among spectators only two values were checked, water's binding among O on Ru and CO's barrier to burning among O on Rh (with 0.44 of a layer, against the measured 0.5), and the mean absolute error was 0.18 eV (20% of the mean size) in rev-vdW-DF2, 0.33 (37%) in r²SCAN+rVV10, 0.18 (21%) in optB88-vdW and 0.27 (30%) in RPBE. These are too few for a pass.", "A lower arrangement may exist. A fragment that is no step's reactant has seldom had such a start.", "Of 161 random states and tops on covered faces, a search twice as long from another seed found one lower by over 0.1 eV for 29 (18%), by 1.12 eV at most, and only a higher one for 25. It found one for 1 of the 2 that had none.", "In 14 random cases with no spin in the narrower cells, VASP's r²SCAN+rVV10 gave the saddles' heights over their two ends within 0.008 eV of this program's on average (1.0% of their mean size), and 0.04 eV at worst."], "outcome": "On the lowest proposed path DFT couldn't converge this step's saddle, so the barrier is only an estimate, which may be too high or too low. The top is no stationary point: DFT relaxed it with its reacting coordinates held where PET-MAD's path was highest, and with springs on any other bond within the adsorbate that was about to part. ", "top_above_the_reactants_eV": {"clean": {"optB88-vdW": 2.05, "RPBE": 1.59}}, "top_above_the_products_eV": {"clean": {"r²SCAN+rVV10": 0.64, "optB88-vdW": 0.65, "RPBE": 0.77}}, "reaction_energy_eV": {"covered": {"rev-vdW-DF2": 1.15, "optB88-vdW": 1.11, "RPBE": 0.65, "signs": "agree"}, "clean": {"rev-vdW-DF2": 1.48, "optB88-vdW": 1.4, "RPBE": 0.82}}, "in_rev-vdW-DF2": {"apart": {"CoCl2*": "Co to 1 Al and 2 Co; Cl to 1 Co; Cl to 1 Al", "H*": "H to 2 Co", "CoCl*": "Co to 2 Al and 2 Co", "HCl*": "no bond to the slab"}, "at_the_top": {"bonds_to_the_slab_Å": {"Co1–Co(s)": [2.27, 2.29], "Co1–Al(s)": [2.5, 2.6]}, "own_bonds_Å": {"Co1–Cl3": 2.16, "Cl2–H4": 1.3}, "bader_charge_e": -0.58, "bader_charges_e": {"Co1": 0.0, "Cl2": -0.28, "Cl3": -0.57, "H4": 0.28}, "work_function_eV": {"the_layer_alone": 4.85, "with_it": 5.3}, "moment_of_the_cell_μB": 4.36, "wavenumbers_cm-1": "16i 32 34 62 68 101 154 168 186 348 368 2650", "to_the_nearest_spectators_Å": ["H4–H(l) 2.52", "Co1–H(l) 3.01", "Co1–H(l) 3.05"], "structure_Å": "Co1 0.00 0.00 1.63; Cl2 0.86 -1.82 3.50; Cl3 -1.19 1.08 3.08; H4 1.51 -2.59 2.67; Al(s) -1.61 1.15 0.09; Al(s) 1.67 -1.13 -0.01; Co(s) -0.81 -1.24 -0.10; Co(s) 0.89 1.23 -0.08; H(l) 3.24 -2.23 0.87; H(l) -1.73 -2.34 0.85; H(l) 1.58 2.50 0.85"}}, "doubts": ["Some of these results are doubtful; see the notes after them."], "notes_on_the_results": {"doubts": ["CoCl2* has a moment, but r²SCAN+rVV10 would make the whole slab a magnet. So that method ran without spin, and its energy includes rev-vdW-DF2's change with spin, of -0.43 eV.", "CoCl2* on the clean face has a moment, but r²SCAN+rVV10 would make the whole slab a magnet. So that method ran without spin, and its energy includes rev-vdW-DF2's change with spin, of -0.02 eV.", "On PET-MAD 13 of 112 starts of CoCl2* on the clean face broke up, so it may split as it lands. Its state is only the lowest that stayed whole.", "CoCl* has a moment, but r²SCAN+rVV10 would make the whole slab a magnet. So that method ran without spin, and its energy includes rev-vdW-DF2's change with spin, of -0.67 eV.", "CoCl* on the clean face has a moment, but r²SCAN+rVV10 would make the whole slab a magnet. So that method ran without spin, and its energy includes rev-vdW-DF2's change with spin, of -0.49 eV.", "CoCl* on the clean face had the program's warning on its electronic state: lower energy magnetic state.", "The top has a moment, but r²SCAN+rVV10 would make the whole slab a magnet. So that method ran without spin, and its energy includes rev-vdW-DF2's change with spin, of -0.73 eV.", "The clean face's top has a moment, but r²SCAN+rVV10 would make the whole slab a magnet. So that method ran without spin, and its energy includes rev-vdW-DF2's change with spin, of -0.45 eV.", "The clean face's top had the program's warning on its electronic state: unconfirmed state.", "Another path has a saddle in rev-vdW-DF2, at +0.82 eV from this top."]}, "run_times": ["a search for a fragment's layers with the learned potential PET-MAD (85 atoms): 1,610 s on 16 vCPUs (AMD EPYC).", "anneals by molecular dynamics, and relaxations with a learned potential, and not DFT (70 atoms): 85 s on one shared H100.", "relaxations with a learned potential, and not DFT (70 atoms): 1 s on one shared H100.", "rev-vdW-DF2 relaxation of a slab in our DFT code, 4 runs (70 atoms): 40 to 61 s each on 16 vCPUs (AMD EPYC).", "rev-vdW-DF2 single point on a slab in our DFT code, with a search for lower electronic states, 4 runs (70 to 74 atoms): 21 to 722 s each on 16 vCPUs (AMD EPYC, Intel Xeon).", "a search for a fragment's poses with the learned potential PET-MAD (67 atoms): 398 s on 16 vCPUs (Intel Xeon).", "a search for a step's saddles with the learned potential PET-MAD, 2 runs (68 to 74 atoms): 2,978 to 4,313 s each on 16 vCPUs (AMD EPYC, Intel Xeon).", "a search for a fragment's poses among spectators with the learned potential PET-MAD (73 atoms): 368 s on 16 vCPUs (AMD EPYC).", "rev-vdW-DF2 search for a saddle and its ends in our DFT code, with the learned potential PET-MAD choosing the steps (74 atoms): 9,883 s on 16 vCPUs (Intel Xeon).", "r²SCAN+rVV10 single point on a slab in our DFT code, with a search for lower electronic states, 2 runs (70 to 74 atoms): 95 to 144 s each on 16 vCPUs (AMD EPYC).", "optB88-vdW single point on a slab in our DFT code, with a search for lower electronic states, 2 runs (70 to 74 atoms): 32 to 593 s each on 16 vCPUs (AMD EPYC, Intel Xeon).", "RPBE single point on a slab in our DFT code, with a search for lower electronic states, 2 runs (70 to 74 atoms): 33 to 856 s each on 16 vCPUs (AMD EPYC, Intel Xeon).", "rev-vdW-DF2 force constants of an adsorbate by finite differences in our DFT code (74 atoms): 390 s on 16 vCPUs (Intel Xeon)."]}